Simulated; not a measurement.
{"formula": "ScMgPdAu", "space_group": "F-43m", "property": "orbital make-up of the electronic states", "method": {"name": "r²SCAN, with Löwdin's projections of the states", "program": "our DFT code", "known_error": "In our tests on 61 crystals, our DFT code and VASP agreed within 0.05 eV on a centre and 1 point on a share nine times in ten, but another choice of orbitals often changes a share by 10 to 60% of itself, and typically moves a centre by 0.1 eV, or by 0.3 for an early metal's d and 0.7 for a metal's p."}, "notes": ["Our DFT code projects the states on free atoms' orbitals, made orthogonal by Löwdin's method, and our own script averages over energy, so counts and shares are approximate.", "A shell's centre is the mean energy of the middle 80% of its filled states, over all its element's atoms, and its marks are the means around their 10% and 90% points. Its count includes its share of the bonds, so a formally empty shell has one too.", "Energies are from the Fermi level, and states are counted down to −12 eV, or −17 for Sc 3d. A shell may have gaps between its marks, so its centre is a mean and needn't be a level. Weight in a distant band can pull a mark far out, and the centre too.", "Densities of states are of both spins, and are converged to about 5%, except beside narrow peaks and in dips. Those at the Fermi level are averaged over about 0.1 eV, so beside a steep edge they take in its tail.", "The d shell of Sc is wide enough to take in part of the neighbours' states, so its weight in the filled states and at the Fermi level can be too high.", "These states are calculated without spin–orbit coupling, which would split Au 5d."], "caution": "Some of these results are doubtful; see the notes after them.", "structure": {"cell": {"a": 6.553}, "sites": [["Sc", "4a", 0, 0, 0], ["Mg", "4b", 0.5, 0.5, 0.5], ["Pd", "4c", 0.25, 0.25, 0.25], ["Au", "4d", 0.75, 0.75, 0.75]], "relaxed_in": "r²SCAN", "starting_structure": "a calculated one from the Open Quantum Materials Database"}, "values": {"filled_shells": {"Sc 3d": {"electrons_per_atom": 1.9, "centre_eV": -2.45, "lower_mark_eV": -5.6, "upper_mark_eV": -0.2}, "Pd 4d": {"electrons_per_atom": 9.5, "centre_eV": -3.18, "lower_mark_eV": -4.5, "upper_mark_eV": -2.3}, "Au 5d": {"electrons_per_atom": 9.7, "centre_eV": -5.31, "lower_mark_eV": -5.8, "upper_mark_eV": -4.1}}, "states_at_the_fermi_level_per_eV_per_atom": 0.51, "mean_states_per_eV_per_atom_in_ranges_from_the_fermi_level": {"−1.5 to 0 eV": 0.43, "−0.3 to 0 eV": 0.56, "0 to 0.3 eV": 0.49, "0 to 1.5 eV": 0.47}, "shares_at_the_fermi_level_percent": {"Sc 3d": 47, "Pd 4d": 8, "Au 5d": 4, "the rest": 41}, "states_at_the_fermi_level_per_eV_per_atom_of_its_element": {"Sc 3d": 0.96, "Pd 4d": 0.17, "Au 5d": 0.076}}, "ground_state": {"method": "r²SCAN", "program": "our DFT code", "energy_above_hull_meV_per_atom": 5, "magnetic_order": "none"}, "notes_on_the_results": {"notes": ["Within 1.5 eV of the Fermi level the density of states, per eV and atom and averaged over about 0.1 eV, is highest (0.64) at +0.80 eV. It stays above half of that from −1.53 to +1.23 eV, which reaches beyond those 1.5 eV. Within 1.5 eV of the Fermi level it is lowest (0.31) at +1.30 eV.", "The rest of the states lies in shells that aren't named, such as most elements' outer s, or in no orbital, as between the atoms. At the Fermi level it is so large that the named shells are a poor description. Most metals' empty p shells aren't projected on, so their neighbours' counts and shares take in part of that weight."]}, "run_times": {"this_property": ["Our DFT code, r²SCAN single point with density of states (4 atoms, 9×9×9 k-mesh, 17×17×17 k-mesh for the density of states): 17 s on 4 vCPUs (AMD EPYC)."]}}